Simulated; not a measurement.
{"formula": "Bi3SnO7", "space_group": "C222_1", "property": "surface energy and band edges", "of": {"face": "(0 0 1)", "termination": "half a plane of O, with half a plane of BiSn at 0.33 Å, half a plane of O at 0.65 Å and Bi at 2.15 Å beneath it as cut"}, "method": {"name": "r²SCAN on a slab", "program": "dft"}, "notes": ["The cut isn't flat, but goes round some atoms.", "The cut breaks 14.3 Bi–O (2.22 to 2.67 Å) and 2.4 Sn–O (2.06 Å) bonds per nm², for the two new faces together.", "The slab is bare and stoichiometric. A learned potential (PET-OMat) chose its cut and starting positions, from which r²SCAN relaxed it, with its middle held.", "The values leave out spin–orbit coupling.", "The remaining notes are on the crystal's structure and ground state.", "The ground state's band edges weren't searched for again with spin–orbit coupling, so its gap with that may be too wide. The ground state's two gaps alone don't show whether spin–orbit coupling has inverted the bands.", "r²SCAN can choose the wrong magnetic order, or give one to a crystal that really has none."], "caution": "Some of these results are doubtful; see the notes after them.", "values": {"surface_energy_J_per_m2": null, "ionisation_energy_eV": null, "electron_affinity_eV": null}, "structure": {"cell": {"a": 7.804, "b": 10.763, "c": 7.667}, "sites": [["Bi", "4a", 0.0431, 0, 0], ["Bi", "8c", 0.2349, 0.2626, 0.7618], ["Sn", "4a", 0.5036, 0, 0], ["O", "4b", 0, 0.1378, 0.25], ["O", "4b", 0, 0.5693, 0.25], ["O", "4b", 0, 0.8549, 0.25], ["O", "8c", 0.1803, 0.3633, 0.0435], ["O", "8c", 0.2105, 0.3835, 0.4583]], "relaxed_in": "r²SCAN", "starting_structure": "a calculated one from the Alexandria database", "slab": {"atoms": 88, "thickness_A": 15.3, "surface_cell": {"a": 7.8, "b": 10.76, "gamma": 90.0}}}, "ground_state": {"method": "r²SCAN", "program": "dft", "energy_above_hull_meV_per_atom": 67, "magnetic_order": "antiferromagnetic"}, "notes_on_the_results": {"notes": ["More than 3.5 Å below the face, neighbouring atoms move 0.9 Å against each other as the slab relaxes, so it may no longer be a piece of this crystal. So its figures are unreliable, and none is given as a value.", "The remaining notes are on the crystal's structure and ground state.", "In r²SCAN, a gap as narrow as this crystal's is often half the real one, or less.", "By the formula's charges, its Bi has a partly filled s shell, so in the real crystal those ions may split into two valences, and have no moments. In our tests the lowest forms of BaBiO₃, SrBiO₃ and BiO₂ had two Bi sites and no moments."], "on_the_method": {"known_error": "None applies, since it gives no value."}}, "run_times": {"this_property": ["The learned potential PET-OMat, first guess at the structure, which DFT may not use (44 atoms): 14 s on 4 vCPUs (AMD EPYC).", "The learned potential PET-OMat, screening and relaxations of candidate slabs, 6 runs: from 7 s (at most 96 atoms) to 10 min (at most 200 atoms, 8 faces) on 16 vCPUs, summing to 27 min.", "r²SCAN single point, 7 runs (spin-polarised, cell with vacuum): from 28 min (88 atoms, 35 k-points) to 4.9 h (220 atoms, 9 k-points) on 32 vCPUs (AMD EPYC), summing to 11 h.", "r²SCAN single point, 7 runs (spin-polarised): from 1.7 min (44 atoms, 60 k-points) to 45 min (88 atoms, 35 k-points, cell with vacuum) on 16 vCPUs, summing to 90 min.", "r²SCAN relaxation in a fixed cell, 6 runs (spin-polarised, cell with vacuum): from 53 min (88 atoms, 15 k-points, 4 steps) to 11 h (132 atoms, 15 k-points, 15 steps) on 16 vCPUs, summing to 18 h.", "r²SCAN relaxation in a fixed cell, 2 runs (spin-polarised, cell with vacuum): 3.7 h (88 atoms, 9 k-points, 12 steps) and 7.3 h (132 atoms, 15 k-points, 28 steps) on 32 vCPUs (AMD EPYC).", "r²SCAN single point with band energies, 2 runs (132 atoms, 35 k-points, spin-polarised, cell with vacuum): 72 min (bands at 14 k-points) and 2.2 h (bands at 17 k-points) on 32 vCPUs.", "r²SCAN single point with band energies, 2 runs (44 atoms, bands at 1 k-point, spin-polarised): 41 s (18 k-points) and 45 s (32 k-points) on 16 vCPUs (AMD EPYC).", "r²SCAN relaxation in a fixed cell, with its SCF unconverged (88 atoms, 9 k-points, spin-polarised, cell with vacuum): 30 min on 16 vCPUs (AMD EPYC).", "r²SCAN single point, with its SCF unconverged (220 atoms, 9 k-points, spin-polarised, cell with vacuum): 2.9 h on 32 vCPUs (AMD EPYC).", "r²SCAN single point, out of memory (220 atoms, 9 k-points, spin-polarised, cell with vacuum): 3 s on 32 vCPUs (AMD EPYC).", "r²SCAN single point, out of memory (220 atoms, 25 k-points, spin-polarised, cell with vacuum): 12 s on 16 vCPUs (AMD EPYC).", "r²SCAN relaxation in a fixed cell, unfinished (132 atoms, 6 k-points, spin-polarised, cell with vacuum): 7.2 h on 16 vCPUs (AMD EPYC).", "HSE06 single point with band energies, 2 runs (44 atoms, 18 k-points, spin-polarised): 7.4 min (bands at 3 k-points) and 22 min (bands at 7 k-points) on 32 vCPUs (AMD EPYC).", "Together these used 1345 vCPU-hours.", "These runs were for 6 cuts of its faces together."]}}